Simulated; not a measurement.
{"material": "amorphous SiO₂/largely crystalline HfO₂ with an oxide layer of 75% Na and 25% Ga", "family": "dipole layers between amorphous silica and largely crystalline hafnia", "design": {"dopant": "Ga", "codopant": "Na", "share": 75}, "added_cations_1e14_per_cm2": {"Ga": 1.81, "Na": 5.44}, "method": "Learned potentials made this structure. NEP89 quenched the two films, and PET-MAD relaxed them, and then, with every mass set to 25 u, melted the middle of the stack at 5000 K, held it at 3200 K for 4.5 ps, cooled it to 1400 K in 9 ps and then to 100 K, and relaxed it. r²SCAN at 500 eV (PAW, Γ point, dipole correction) then relaxed it for up to 12 steps, towards 0.12 eV/Å. Atoms tagged 0 stayed where the potentials put them, and those tagged 2 moved as one body. The undoped stacks' and crystalline oxides' values were calculated beforehand in the DFT code, with the same PAW files. A threshold shift is the vacuum step of a blank, which is the same stack with a layer of HfO₂, less this stack's.", "check_against_measurements": "This method missed its check: for six elements, differences between mean shifts were 0.32 V off, where 0.25 was allowed and predicting no change gives 0.44. That supports a large change's direction, and not its size. The other quantities are unchecked. No measured shift was compared for Ga. No measured shift was compared for Na.", "limits": "There is no silicon channel, gate metal or fixed charge, and the layer was put at the interface by hand. The potentials have no explicit long-range electrostatics. PET-MAD's energies favour large dipoles more than r²SCAN's do, so it probably exaggerates differences between layers. The slab's free faces can set its gap. The melt's height is fixed by an assumed volume for each oxide, which the added thickness mostly repeats.", "note": "This is one small glass. Its step scatters from glass to glass by 0.6 to 1.2 V, depending on the layer, so only the mean of many is a prediction. A state's shares are as the DFT code divides it among the atoms, and another division would give other shares.", "zero_of_the_shifts": "The blank only adds HfO₂ to HfO₂, which should shift nothing, yet its vacuum step lies 0.26 ± 0.05 V from that of the stack with no layer, for an unknown cause. So the zero of these shifts is unsure by about that much, and those from the blank were mostly more negative than the measured ones.", "threshold_shift_of_all_cells_V": {"mean": -1.174, "standard_error": 0.081, "cells": 125, "mean_from_the_stack_with_no_layer": -0.91}, "r2SCAN": {"vacuum_step_hafnia_less_silica_eV": -0.643, "slab_gap_eV": 3.884, "highest_filled_state_shares": {"O": 0.95, "Si": 0.04, "Hf": 0.0, "Na": 0.01, "Ga": 0.0}, "lowest_empty_state_shares": {"O": 0.4, "Si": 0.0, "Hf": 0.59, "Na": 0.01, "Ga": 0.0}, "threshold_shift_V": -1.053, "largest_force_left_eV_per_angstrom": 0.191, "dopants": {"Ga": {"effective_coordination_number": 4.32, "oxygen_bond_angstrom": 1.886, "share_of_its_oxygens_on_Si": 0.38, "share_of_its_oxygens_on_Hf": 0.75}, "Na": {"effective_coordination_number": 4.25, "oxygen_bond_angstrom": 2.379, "share_of_its_oxygens_on_Si": 0.62, "share_of_its_oxygens_on_Hf": 0.42}}, "Si_O_Si_bridges": 44, "oxygens_on_one_Si": 9, "O_O_bonds": 0}, "structure_from_the_learned_potentials": {"cell_angstrom": [10.5, 10.5, 28.0], "elements": "O O O O O Si Si O O O O O O O Si O O Si O O O Si Si Si Si O O Si O O O Si O Si O O O O O O O Si O O O Si O Si O O Si Si O O Si O Si O O Si Si O O O Si O Si O O Si O Si O O O O Hf Hf O Hf Hf O O O O O O O O Hf O O Hf Hf O Hf O Hf Hf O O O Hf O Hf Hf O Hf O Hf O O O O Hf O Hf Hf O Hf O Hf O Hf O O O O O O O O O O O O O O O Hf Hf Hf O O Na Ga O O Na Na O O Na Ga Na Na O O", "tags": "00010000110000011110000101110100111110010010011010111110110100111001111021121221221111122221212221111121122211212212122211121112221211222121211211111111111111", "positions_angstrom": [[8.595, 2.858, 5.079], [7.49, 2.323, 7.389], [4.572, 2.184, 7.674], [2.162, 7.448, 13.918], [8.938, 7.068, 8.33], [7.246, 3.088, 5.98], [4.482, 1.883, 6.084], [7.182, 4.684, 6.263], [7.257, 2.559, 11.227], [2.869, 1.419, 9.128], [0.291, 10.341, 7.744], [3.583, 8.041, 5.627], [9.866, 8.601, 6.037], [5.073, 6.066, 6.191], [10.054, 2.414, 5.681], [1.079, 5.549, 9.627], [9.185, 3.888, 12.26], [3.842, 2.736, 9.04], [3.476, 4.312, 9.387], [5.875, 2.416, 5.4], [7.478, 7.368, 6.229], [3.532, 6.531, 6.231], [8.811, 2.454, 8.311], [2.758, 8.926, 14.129], [6.568, 6.095, 6.766], [8.966, 3.547, 9.451], [0.06, 1.521, 13.43], [5.304, 4.54, 13.915], [2.935, 6.519, 7.752], [2.638, 7.301, 10.685], [10.207, 0.818, 5.343], [3.209, 9.513, 6.215], [4.889, 3.552, 15.176], [9.279, 8.4, 11.163], [1.514, 9.978, 14.218], [2.653, 1.248, 12.703], [8.832, 1.084, 9.165], [2.65, 5.409, 5.418], [6.499, 6.269, 8.387], [5.088, 2.632, 10.048], [4.184, 0.282, 5.839], [2.167, 3.931, 5.958], [1.633, 5.491, 12.326], [8.343, 9.506, 7.856], [10.048, 2.59, 7.291], [7.797, 6.55, 9.428], [5.296, 3.58, 12.59], [9.527, 10.202, 8.753], [7.753, 5.313, 10.524], [0.786, 3.398, 5.255], [2.501, 5.864, 13.645], [1.53, 1.125, 13.893], [9.931, 9.41, 10.06], [3.016, 10.048, 10.691], [1.36, 6.476, 11.001], [2.064, 4.099, 7.593], [3.535, 10.346, 9.154], [8.882, 9.007, 12.544], [1.741, 9.798, 5.619], [8.305, 3.792, 10.926], [8.673, 8.107, 7.061], [3.147, 9.31, 7.817], [10.354, 7.149, 11.29], [3.838, 9.388, 13.022], [3.672, 0.179, 12.03], [3.262, 2.797, 5.554], [2.335, 5.307, 8.664], [7.848, 7.796, 10.468], [5.148, 0.94, 11.93], [5.648, 2.444, 11.523], [5.068, 10.011, 9.245], [0.245, 10.005, 6.153], [3.921, 2.754, 22.854], [0.819, 8.104, 17.058], [5.363, 2.601, 19.285], [1.479, 2.753, 22.915], [5.739, 9.299, 15.742], [2.628, 4.503, 22.489], [9.128, 8.002, 20.9], [10.017, 7.841, 18.536], [0.04, 6.252, 21.39], [9.169, 9.758, 22.851], [9.292, 5.47, 17.083], [2.492, 2.231, 18.351], [10.46, 2.785, 19.243], [2.624, 10.144, 18.331], [5.645, 0.364, 14.563], [9.168, 2.757, 22.853], [6.727, 2.755, 22.908], [2.627, 1.002, 22.488], [6.408, 1.005, 21.09], [7.127, 8.041, 15.213], [7.874, 4.504, 22.482], [3.033, 3.196, 16.364], [1.479, 9.751, 22.913], [0.042, 2.754, 21.384], [9.131, 1.011, 20.897], [6.335, 1.811, 15.732], [0.814, 1.025, 18.586], [1.989, 5.016, 14.95], [7.726, 2.102, 14.365], [2.082, 1.947, 15.177], [2.628, 8.001, 22.49], [1.251, 4.307, 17.248], [9.47, 3.369, 17.416], [5.29, 6.255, 21.38], [6.404, 4.505, 21.091], [7.875, 8.004, 22.482], [10.483, 9.714, 19.226], [2.088, 4.996, 18.934], [3.88, 1.005, 20.903], [3.893, 4.453, 17.82], [6.728, 6.255, 22.906], [3.921, 9.757, 22.86], [6.261, 8.042, 18.804], [3.879, 8.009, 20.903], [2.784, 8.369, 17.461], [7.877, 1.005, 22.48], [1.156, 1.004, 21.099], [0.043, 9.752, 21.384], [4.951, 8.229, 17.367], [5.814, 4.443, 18.338], [7.463, 3.051, 17.479], [5.29, 2.754, 21.381], [6.759, 5.242, 14.146], [5.673, 6.209, 19.333], [10.148, 1.432, 17.124], [1.154, 4.505, 21.103], [1.481, 6.252, 22.921], [3.924, 6.255, 22.857], [8.082, 8.013, 18.085], [6.729, 9.755, 22.908], [4.478, 1.745, 16.843], [5.466, 9.891, 19.304], [9.126, 4.51, 20.898], [3.877, 4.508, 20.9], [9.169, 6.254, 22.862], [6.46, 5.59, 16.93], [1.156, 7.999, 21.102], [4.184, 1.037, 18.694], [5.29, 9.755, 21.385], [7.791, 6.22, 15.633], [6.679, 0.135, 16.884], [6.406, 8.006, 21.091], [10.047, 8.693, 14.426], [9.322, 2.792, 13.813], [9.64, 6.438, 14.716], [4.12, 5.639, 13.626], [4.521, 7.777, 9.799], [6.586, 0.644, 8.553], [2.78, 6.744, 18.55], [3.542, 8.912, 15.553], [8.786, 6.093, 12.68], [0.23, 5.284, 15.674], [7.394, 0.158, 12.93], [7.607, 0.964, 18.973], [0.328, 6.168, 19.297], [9.836, 3.638, 15.374]]}, "structure_after_r2SCAN": {"cell_angstrom": [10.5, 10.5, 28.0], "elements": "O O O O O Si Si O O O O O O O Si O O Si O O O Si Si Si Si O O Si O O O Si O Si O O O O O O O Si O O O Si O Si O O Si Si O O Si O Si O O Si Si O O O Si O Si O O Si O Si O O O O Hf Hf O Hf Hf O O O O O O O O Hf O O Hf Hf O Hf O Hf Hf O O O Hf O Hf Hf O Hf O Hf O O O O Hf O Hf Hf O Hf O Hf O Hf O O O O O O O O O O O O O O O Hf Hf Hf O O Na Ga O O Na Na O O Na Ga Na Na O O", "tags": "00010000110000011110000101110100111110010010011010111110110100111001111021121221221111122221212221111121122211212212122211121112221211222121211211111111111111", "positions_angstrom": [[8.595, 2.858, 5.079], [7.49, 2.323, 7.389], [4.572, 2.184, 7.674], [1.957, 7.39, 13.739], [8.938, 7.068, 8.33], [7.246, 3.088, 5.98], [4.482, 1.883, 6.084], [7.182, 4.684, 6.263], [7.195, 2.528, 11.299], [2.944, 1.347, 9.215], [0.291, 10.341, 7.744], [3.583, 8.041, 5.627], [9.866, 8.601, 6.037], [5.073, 6.066, 6.191], [10.054, 2.414, 5.681], [0.848, 5.166, 9.472], [9.071, 3.928, 12.272], [3.855, 2.704, 9.045], [3.473, 4.245, 9.373], [5.875, 2.416, 5.4], [7.478, 7.368, 6.229], [3.532, 6.531, 6.231], [8.811, 2.454, 8.311], [2.528, 8.867, 14.032], [6.568, 6.095, 6.766], [8.86, 3.538, 9.462], [-0.203, 1.434, 13.291], [5.114, 4.498, 13.866], [2.935, 6.519, 7.752], [2.593, 6.576, 10.17], [10.207, 0.818, 5.343], [3.209, 9.513, 6.215], [4.679, 3.5, 15.109], [9.323, 8.327, 11.118], [1.292, 9.92, 14.103], [2.37, 1.118, 12.48], [8.85, 1.088, 9.172], [2.65, 5.409, 5.418], [6.499, 6.269, 8.387], [5.162, 2.605, 9.99], [4.184, 0.282, 5.839], [2.167, 3.931, 5.958], [1.501, 5.344, 12.232], [8.343, 9.506, 7.856], [10.048, 2.59, 7.291], [7.786, 6.543, 9.417], [5.141, 3.542, 12.541], [9.527, 10.202, 8.753], [7.67, 5.312, 10.523], [0.786, 3.398, 5.255], [2.302, 5.789, 13.567], [1.285, 1.051, 13.716], [9.93, 9.415, 10.07], [3.005, 9.798, 10.602], [1.19, 6.096, 10.787], [2.064, 4.099, 7.593], [3.586, 10.284, 9.129], [8.976, 8.823, 12.561], [1.741, 9.798, 5.619], [8.206, 3.788, 10.932], [8.673, 8.107, 7.061], [3.147, 9.31, 7.817], [10.371, 7.048, 11.106], [3.654, 9.342, 12.98], [3.51, 0.1, 11.938], [3.262, 2.797, 5.554], [2.335, 5.307, 8.664], [7.861, 7.779, 10.467], [4.941, 0.925, 11.867], [5.569, 2.397, 11.515], [5.116, 9.939, 9.22], [0.245, 10.005, 6.153], [3.585, 2.656, 22.726], [0.554, 7.981, 16.926], [5.066, 2.493, 19.158], [1.143, 2.655, 22.787], [5.472, 9.246, 15.641], [2.292, 4.405, 22.361], [8.793, 7.904, 20.772], [9.73, 7.731, 18.394], [-0.296, 6.154, 21.262], [8.833, 9.66, 22.722], [9.005, 5.331, 17.033], [2.205, 2.113, 18.208], [10.162, 2.679, 19.117], [2.338, 10.023, 18.229], [5.471, 0.295, 14.451], [8.833, 2.659, 22.725], [6.391, 2.657, 22.78], [2.292, 0.904, 22.36], [6.072, 0.907, 20.961], [6.873, 8.017, 15.102], [7.538, 4.406, 22.354], [2.764, 3.114, 16.248], [1.143, 9.653, 22.785], [-0.294, 2.656, 21.256], [8.795, 0.913, 20.769], [6.087, 1.75, 15.652], [0.528, 0.913, 18.473], [1.768, 4.988, 14.883], [7.525, 2.048, 14.326], [1.874, 1.92, 14.948], [2.292, 7.903, 22.362], [0.994, 4.221, 17.147], [9.188, 3.253, 17.304], [4.954, 6.157, 21.252], [6.068, 4.407, 20.963], [7.539, 7.906, 22.354], [10.17, 9.601, 19.092], [1.809, 4.888, 18.848], [3.545, 0.907, 20.775], [3.608, 4.348, 17.725], [6.392, 6.157, 22.778], [3.585, 9.659, 22.732], [5.985, 7.941, 18.687], [3.544, 7.911, 20.775], [2.524, 8.254, 17.372], [7.542, 0.907, 22.352], [0.82, 0.906, 20.971], [-0.292, 9.654, 21.256], [4.683, 8.109, 17.254], [5.52, 4.352, 18.245], [7.184, 2.912, 17.356], [4.954, 2.656, 21.253], [6.551, 5.223, 14.103], [5.369, 6.125, 19.21], [9.898, 1.317, 16.995], [0.818, 4.407, 20.975], [1.145, 6.154, 22.793], [3.588, 6.157, 22.729], [7.791, 7.832, 17.881], [6.393, 9.657, 22.78], [4.187, 1.645, 16.7], [5.158, 9.78, 19.182], [8.79, 4.413, 20.77], [3.541, 4.411, 20.772], [8.833, 6.156, 22.734], [6.195, 5.465, 16.832], [0.82, 7.901, 20.973], [3.901, 0.931, 18.552], [4.954, 9.658, 21.257], [7.542, 6.209, 15.623], [6.363, 0.062, 16.828], [6.07, 7.908, 20.963], [9.969, 8.537, 14.534], [9.111, 2.746, 13.743], [9.392, 6.353, 14.71], [3.92, 5.583, 13.563], [4.392, 7.701, 9.755], [6.522, 0.842, 8.775], [2.502, 6.628, 18.444], [3.266, 8.836, 15.472], [8.512, 6.166, 12.658], [-0.006, 5.191, 15.629], [7.5, -0.011, 13.059], [7.266, 0.908, 18.868], [0.049, 6.083, 19.179], [9.661, 3.536, 15.3]]}, "run_times": ["melt and quench of 2 cells with the learned potential PET-MAD, 64 runs (158 atoms): 2,685 to 6,241 s each on 4 vCPUs (AMD EPYC, Intel Xeon).", "r²SCAN relaxation, 125 runs (158 atoms): 138 to 780 s each on 16 vCPUs (AMD EPYC, Intel Xeon).", "HSE06 single point, 4 runs (158 atoms): 514 to 1,085 s each on 16 vCPUs (AMD EPYC, Intel Xeon)."]}